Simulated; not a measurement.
{"formula": "Tm4O4(BO3)Cl", "space_group": "P2_1/c", "property": "point defect", "of": {"defect": "O vacancy", "site": ["O", "4e", 0.0765, 0.6205, 0.5928]}, "method": {"name": "HSE06 supercell at one k-point, with the atoms held where r²SCAN left them after a search in PBEsol, and corrected for its size", "program": "VASP 6.6.1, with our DFT code for the band gap and the permittivities, and pydefect 0.10.1 for the correction", "known_error": "Seven anion vacancies' levels were 0.5 eV from measured ones on average."}, "notes": ["A charge more negative than −2 would be unusual for this defect, and isn't counted.", "The remaining notes are on the crystal's structure and ground state.", "Tm is calculated as trivalent, with its 4f electrons held in the core, so their moment and levels are left out. Its PAW file is pslibrary's, regenerated with an added f projector that was set by agreement with VASP.", "Tm's empty 4f level may really lie below the conduction band, and narrow the gap.", "The gap in r²SCAN is usually too narrow, unless a real 4f level lies inside it."], "caution": "Some of these results are doubtful; see the notes after them.", "values": {"host_band_gap_eV": 6.53, "stable_charges": [2, 1, 0, -1, -2], "further_charges_may_be_stable": true, "transition_levels": [{"charges": "+2/+1", "above_valence_band_eV": 4.01, "below_conduction_band_eV": 2.53}, {"charges": "+1/0", "above_valence_band_eV": 4.53, "below_conduction_band_eV": 2.0}, {"charges": "0/-1", "above_valence_band_eV": 5.81, "below_conduction_band_eV": 0.73}, {"charges": "-1/-2", "above_valence_band_eV": 6.09, "below_conduction_band_eV": 0.45}]}, "structure": {"cell": {"a": 8.403, "b": 7.875, "c": 11.953, "beta": 118.92}, "sites": [["Tm", "4e", 0.0677, 0.1403, 0.4184], ["Tm", "4e", 0.0722, 0.6169, 0.4067], ["Tm", "4e", 0.295, 0.1239, 0.7768], ["Tm", "4e", 0.3178, 0.6147, 0.7778], ["B", "4e", 0.3701, 0.1317, 0.0859], ["O", "4e", 0.04, 0.1226, 0.5971], ["O", "4e", 0.0765, 0.6205, 0.5928], ["O", "4e", 0.1809, 0.1176, 0.2825], ["O", "4e", 0.1874, 0.6374, 0.2716], ["O", "4e", 0.2705, 0.1091, 0.9559], ["O", "4e", 0.3869, 0.2072, 0.6334], ["O", "4e", 0.4415, 0.5022, 0.6674], ["Cl", "4e", 0.3802, 0.6552, 0.0293]], "relaxed_in": "r²SCAN", "starting_structure": "a calculated one from the Materials Project"}, "ground_state": {"method": "r²SCAN", "program": "our DFT code", "energy_above_hull_meV_per_atom": 2, "magnetic_order_without_4f_moments": "none"}, "notes_on_the_results": {"notes": ["Charges from +2 to −4 were calculated, in a supercell of 104 atoms whose images lie 11.5 Å apart. There, at one mean-value k-point, away from Γ, VASP relaxed 18 defect structures with PBEsol, and then, with r²SCAN, the best at each charge that the defect held. A relaxation stops, often at its first step in the second functional, once it is predicted to gain under 4 meV more in the first or 8 meV in the second, and that gain is counted. One that runs out of steps may have up to 50 meV left. The size correction (after Kumagai and Oba) uses a static permittivity of 9.2 to 12.7 by axis. Of three sites it is on the one that is lowest at a charge of +2, by 1.00 and 1.75 eV in PBEsol. Its other charges were started only there, and on another site its levels may differ. Of the seven sites that O has, only three were calculated.", "VASP then ran HSE06 on seven of the defect's structures and on the perfect cell, with the atoms held. Those are the states that were stable in r²SCAN or might become so, and the hybrid hasn't tested any other charge. The valence-band top is the perfect cell's highest level, moved by r²SCAN's step from its k-point to the true top, and the gap of 6.5 eV is HSE06's by our DFT code. The 4f electrons of Tm are held in the core, so any band edge, level or trapping that they would bring is left out.", "The study in r²SCAN has these doubts. At a charge of −3, but for the move of the conduction-band bottom to HSE06's, electrons are bound hardly more deeply than in the perfect crystal, if at all, and may lie on the host. So that charge isn't counted. Whether a charge more negative than −1 is stable isn't known, since that turns on an energy that this method can't give. The hybrid ran only on its structures, so a level beside a charge of −3 isn't settled here either.", "As the Fermi level rises through the gap, the defect's charge seems to go from +2 to +1, then 0, then −1, then −2, then −3, then −4. (+2/+1) lies 4.01 eV above the valence-band top and 2.53 eV below the conduction-band bottom. (+1/0) lies 4.53 eV above the valence-band top and 2.00 eV below the conduction-band bottom. (0/−1) lies 5.81 eV above the valence-band top and 0.73 eV below the conduction-band bottom. (−1/−2) lies 6.09 eV above the valence-band top and 0.45 eV below the conduction-band bottom. (−2/−3) isn't settled, and came out 6.24 eV above the valence-band top and 0.29 eV below the conduction-band bottom. (−3/−4) isn't settled, and came out 6.26 eV above the valence-band top and 0.27 eV below the conduction-band bottom.", "Counting from the valence-band top, the study from r²SCAN's energies, in the same gap, has (+2/+1) at 3.99 eV; (+1/0) at 4.54 eV; (0/−1) at 5.77 eV; (−1/−3) at 6.06 eV; (−3/−4) at 6.26 eV. Not all of that study's levels are settled.", "At a charge of +2, its 4 nearest Tm (at first 2.16 to 2.25 Å away) move by 0.1 to 0.3 Å outwards. At a charge of +1, with one unpaired electron and 80% of the atoms' spin on four Tm, its 4 nearest Tm (at first 2.16 to 2.25 Å away) move about 0.1 Å outwards. At a charge of 0, its 4 nearest Tm (at first 2.16 to 2.25 Å away) move by under 0.05 Å on average. At a charge of −1, with one unpaired electron and 62% of the atoms' spin on four Tm, its 4 nearest Tm (at first 2.16 to 2.25 Å away) move about 0.05 Å inwards. At a charge of −2, its 4 nearest Tm (at first 2.16 to 2.25 Å away) move about 0.05 Å inwards.", "That near the conduction-band bottom, and at so high a charge, (−2/−3) and (−3/−4) may not lie in the gap at all, given the error of the correction for the cell's size. At a charge of −3 or −4 the defect has more electrons than its kind usually holds. The extra electrons may be trapped on the host's atoms beside it, and no run shows whether they would be lower if trapped far away.", "In the study in r²SCAN, the last electron at a charge of −1 and −2 is bound hardly more deeply, if at all, than one that traps itself in the perfect crystal, which gains perhaps 0.82 eV with its self-interaction avoided. So it may belong or pass to the host, and those charges may not be stable. HSE06 often makes so wide a gap too narrow, by a few tenths of an eV or, in the widest, by over 2 eV, so levels may lie further from one edge or both than is given, and one just inside the true gap may be missed."]}, "run_times": {"this_property": ["Our DFT code, r²SCAN single point (52 atoms, 18 k-points): 16 s on 16 vCPUs (AMD EPYC).", "Our DFT code, HSE06 single point with band energies (52 atoms, 12 k-points, bands at 1 k-point): 3.5 min on 32 vCPUs (AMD EPYC).", "Our DFT code, r²SCAN single point with band energies (52 atoms, 30 k-points, bands at 4 k-points): 17 s on 16 vCPUs (AMD EPYC).", "Our DFT code, r²SCAN DFPT Γ-point phonons, permittivity and Born charges with their ground state (52 atoms, 18 k-points, 32-point k-mesh for the field's response in a reduced basis): 62 min on 16 vCPUs (AMD EPYC).", "pydefect, finite-size charge corrections, 28 runs: 2 to 4 s each on 4 vCPUs, summing to 67 s.", "Its runs, timed or not, include those on the perfect crystal, and the semilocal search for the defect's structures."]}}